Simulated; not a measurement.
{"formula": "PbMn3(PO4)3", "space_group": "Imma", "property": "orbital make-up of the electronic states", "method": {"name": "r²SCAN+U (U = 1.7 eV on Mn), with Löwdin's projections of the states", "program": "our DFT code", "known_error": "In our tests on eleven compounds of Cr to Ni, VASP's U, which acts on other orbitals than our DFT code's, gave the d states 1 to 9 points more of the valence edge, in one made the lowest empty state another band's, and moved the d states' centre up by up to 0.4 eV and the anion's p down by up to 0.6 in the five where those were compared, while another choice of orbitals often changes a share by 10 to 60% of itself."}, "notes": ["Our DFT code projects the states on free atoms' orbitals, made orthogonal by Löwdin's method, and our own script averages over energy, so counts and shares are approximate.", "A shell's centre is the mean energy of the middle 80% of its filled states, over all its element's atoms, and its marks are the means around their 10% and 90% points. Its count includes its share of the bonds, so a formally empty shell has one too.", "What a shell has below the lowest energy that is counted, as in the 2s bands of N, O and F, is left out, so its count can be short.", "Energies are from the valence-band top, and states are counted down to −12 eV, or −17 for Pb 6s. A shell may have gaps between its marks, so its centre is a mean and needn't be a level. Weight in a distant band can pull a mark far out, and the centre too.", "The U lowers the filled states of the shell that it acts on and raises the empty ones, so these figures depend on its size.", "The shares of the highest filled and the lowest empty state are means over any states that are degenerate with them. Those within 0.3 eV can differ, since a flatter band nearby can outweigh that state.", "The rest of the states lies in shells that aren't named, such as most elements' outer s, or in no orbital, as between the atoms. Most metals' empty p shells aren't projected on, so their neighbours' counts and shares take in part of that weight.", "These states are calculated without spin–orbit coupling, which would split Pb 6p.", "The remaining notes are on the crystal's structure and ground state.", "In our tests on oxides of divalent Mn or Ni, the gap in r²SCAN with a U was mostly too narrow, by up to 1.8 eV.", "r²SCAN+U can choose the wrong magnetic order, or give one to a crystal that really has none."], "caution": "The crystal's structure or ground state is in some doubt; see the notes after the results.", "values": {"filled_shells": {"Pb 6s": {"electrons_per_atom": 2.0, "centre_eV": -6.22, "lower_mark_eV": -8.3, "upper_mark_eV": -1.8}, "Pb 6p": {"electrons_per_atom": 0.8, "centre_eV": -4.44, "lower_mark_eV": -7.3, "upper_mark_eV": -2.4}, "Mn 3d": {"electrons_per_atom": 5.1, "centre_eV": -2.83, "lower_mark_eV": -6.0, "upper_mark_eV": -0.5}, "P 3p": {"electrons_per_atom": 1.0, "centre_eV": -6.34, "lower_mark_eV": -7.5, "upper_mark_eV": -3.4}, "O 2p": {"electrons_per_atom": 5.1, "centre_eV": -4.19, "lower_mark_eV": -7.6, "upper_mark_eV": -1.7}}, "shares_within_0.3_eV_of_the_valence_band_top_percent": {"Mn 3d": 55, "O 2p": 40, "P 3p": 1, "the rest": 4}, "shares_within_0.3_eV_of_the_conduction_band_bottom_percent": {"Mn 3d": 56, "O 2p": 35, "P 3p": 2, "the rest": 7}, "shares_of_the_highest_filled_state_percent": {"Mn 3d": 54, "O 2p": 42, "the rest": 3}, "shares_of_the_lowest_empty_state_percent": {"Mn 3d": 57, "O 2p": 32, "P 3p": 2, "the rest": 8}}, "structure": {"cell": {"a": 10.328, "b": 13.917, "c": 6.661}, "sites": [["Pb", "4e", 0, 0.25, 0.3864], ["Mn", "4a", 0, 0, 0], ["Mn", "8g", 0.25, 0.6325, 0.25], ["P", "4e", 0, 0.25, 0.908], ["P", "8g", 0.25, 0.073, 0.25], ["O", "8h", 0, 0.1602, 0.0403], ["O", "8i", 0.1181, 0.25, 0.7645], ["O", "16j", 0.1385, -0.0007, 0.1986], ["O", "16j", 0.2076, 0.1333, 0.4287]], "relaxed_in": "r²SCAN+U (U = 1.7 eV on Mn)", "starting_structure": "a measured one from the Crystallography Open Database"}, "ground_state": {"method": "r²SCAN+U", "program": "our DFT code", "energy_above_hull_meV_per_atom": 0, "magnetic_order": "antiferromagnetic"}, "notes_on_the_results": {"notes": ["The remaining notes are on the crystal's structure and ground state.", "The electrons with a U may settle in several states, and this is the lowest that a search found in this cell.", "The ground state's band edges weren't searched for again with spin–orbit coupling, so its gap with that may be too wide."]}, "run_times": {"this_property": ["Our DFT code, r²SCAN+U single point with density of states (76 atoms, 45 k-points, 216-point k-mesh for the density of states, spin-polarised): 8.2 min on 16 vCPUs (AMD EPYC)."]}}